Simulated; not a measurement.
{"formula": "K2Cd2PoO6", "space_group": "C2/m", "property": "orbital make-up of the electronic states", "method": {"name": "r²SCAN, with Löwdin's projections of the states", "program": "our DFT code", "known_error": "In our tests on 61 crystals, our DFT code and VASP agreed within 0.05 eV on a centre and 1 point on a share nine times in ten, but another choice of orbitals often changes a share by 10 to 60% of itself, and typically moves a centre by 0.1 eV, or by 0.3 for an early metal's d and 0.7 for a metal's p."}, "notes": ["Our DFT code projects the states on free atoms' orbitals, made orthogonal by Löwdin's method, and our own script averages over energy, so counts and shares are approximate.", "A shell's centre is the mean energy of the middle 80% of its filled states, over all its element's atoms, and its marks are the means around their 10% and 90% points. Its count includes its share of the bonds, so a formally empty shell has one too.", "What a shell has below the lowest energy that is counted, as in the 2s bands of N, O and F, is left out, so its count can be short.", "In our tests against measurement (in arXiv:1505.05245 and arXiv:2007.11150), r²SCAN put the d states of Zn and Cd 1.6 to 3.2 eV too high.", "Energies are from the valence-band top, and states are counted down to −12 eV, or −17 for K 3p and Cd 4d. A shell may have gaps between its marks, so its centre is a mean and needn't be a level. Weight in a distant band can pull a mark far out, and the centre too.", "The shares of the highest filled and the lowest empty state are means over any states that are degenerate with them. Those within 0.3 eV can differ, since a flatter band nearby can outweigh that state.", "These states are calculated without spin–orbit coupling, which would split Po 6p.", "The remaining notes are on the crystal's structure and ground state.", "Nearly all the compounds of Po from which the hull is built are copies of like elements' compounds, so a missing competing phase is likelier than usual.", "The gap of an oxide of Zn, Cd, In or tetravalent Sn in r²SCAN is often half the real one."], "caution": "Some of these results are doubtful; see the notes after them.", "structure": {"cell": {"a": 5.874, "b": 9.897, "c": 6.581, "beta": 109.2}, "sites": [["K", "4g", 0, 0.1793, 0], ["Cd", "4h", 0, 0.3365, 0.5], ["Po", "2c", 0, 0, 0.5], ["O", "4i", 0.2266, 0, 0.317], ["O", "8j", 0.2124, 0.1516, 0.6844]], "relaxed_in": "r²SCAN", "starting_structure": "a guess, made by putting other elements into another crystal's structure, with its cell estimated from like compounds, by learned potentials and a fit to DFT's volumes"}, "values": {"filled_shells": {"K 3p": {"electrons_per_atom": 6.0, "centre_eV": -12.11, "lower_mark_eV": -12.5, "upper_mark_eV": -11.9}, "Cd 4d": {"electrons_per_atom": 10.0, "centre_eV": -6.34, "lower_mark_eV": -6.7, "upper_mark_eV": -5.0}, "Po 6p": {"electrons_per_atom": 1.4, "centre_eV": -4.16, "lower_mark_eV": -5.9, "upper_mark_eV": -3.5}, "O 2p": {"electrons_per_atom": 5.1, "centre_eV": -1.86, "lower_mark_eV": -4.6, "upper_mark_eV": -0.3}}, "shares_within_0.3_eV_of_the_valence_band_top_percent": {"O 2p": 91, "Cd 4d": 8, "the rest": 2}, "shares_within_0.3_eV_of_the_conduction_band_bottom_percent": {"O 2p": 50, "Cd 4d": 1, "the rest": 50}, "shares_of_the_highest_filled_state_percent": {"O 2p": 92, "Cd 4d": 7, "the rest": 1}, "shares_of_the_lowest_empty_state_percent": {"O 2p": 43, "Cd 4d": 1, "the rest": 56}}, "ground_state": {"method": "r²SCAN", "program": "our DFT code", "energy_above_hull_meV_per_atom": 0, "magnetic_order": "none"}, "notes_on_the_results": {"notes": ["The highest energy at which K 3p holds most of the states is −11.85 eV, and the next band begins 1.35 eV above that.", "The rest of the states lies in shells that aren't named, such as most elements' outer s, or in no orbital, as between the atoms. At the conduction-band bottom it is so large that the named shells are a poor description. Most metals' empty p shells aren't projected on, so their neighbours' counts and shares take in part of that weight."]}, "run_times": {"this_property": ["Our DFT code, r²SCAN single point with density of states (11 atoms, 100 k-points, 1,296-point k-mesh for the density of states): 15 s on 16 vCPUs (AMD EPYC)."]}}